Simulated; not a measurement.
{"formula": "CaAs", "space_group": "P-62m", "property": "vacancy", "of": {"defect": "As vacancy", "site": ["As", "2e", 0, 0, 0.2879], "charge": 0}, "method": {"name": "r²SCAN+rVV10 supercell, relaxed in a fixed cell", "program": "our DFT code", "known_error": "In 25 pure metals the vacancy's energy was 0.3 eV from the measured one on average and up to 1.1 eV off, and five vacancies other than O's in compounds with a gap were 0.2 to 1.1 eV too low; no alloy or metallic compound was checked, and of magnetic compounds only two oxides, whose O vacancies were 0.3 and 0.9 eV too high."}, "notes": ["It is in a supercell of 72 atoms that repeats every 11.8 Å.", "In the compound the chemical potential of As is at most its element's, and wherever it is lower, the vacancy costs less by as much.", "This functional tends to spread electrons that may really be localised, with a distortion and a deep level, and no starting structure was made to localise a single one.", "Only the neutral defect was calculated, though in a crystal with a gap a charged one may cost less.", "An element's sites are numbered in the order in which the structure lists them."], "caution": "Some of these results are doubtful; see the notes after them.", "values": {"formation_energy_with_its_atom_put_in_its_element_eV": 1.84, "the_same_with_no_atom_moved_eV": 2.29, "element_as": "grey As (space group R-3m)", "change_of_net_moment_muB": null, "is_lower_by_another_search": true}, "structure": {"cell": {"a": 7.831, "c": 5.884}, "sites": [["Ca", "3f", 0.3156, 0, 0], ["Ca", "3g", 0.6496, 0, 0.5], ["As", "2e", 0, 0, 0.2879], ["As", "4h", "1/3", "2/3", 0.2171]], "relaxed_in": "r²SCAN+rVV10", "starting_structure": "a measured one from the Crystallography Open Database"}, "ground_state": {"method": "r²SCAN+rVV10", "program": "our DFT code", "energy_above_hull_meV_per_atom": 0, "magnetic_order": "none"}, "notes_on_the_results": {"notes": ["Of the sites that DFT relaxed, the cheapest is As1.", "Relaxing moves the nearest atom, As, by 0.39 Å inwards.", "It has no moment in this cell, where both spins share an odd number of electrons equally, though a lone vacancy would have at least one unpaired. The crystal's gap in r²SCAN+rVV10 is 0.07 eV, and the vacancy leaves 1.0 electrons in the conduction band or near it. Electrons or holes crowd the band of so small a cell, and an estimate of that, 0.07 eV, has been taken off the energy. Even so, the vacancy's energy can lie 0.5 eV from a lone one's.", "A learned potential (PET-OMat) gave DFT its first guesses, and found no other low minimum by pushing the atoms around this vacancy. From the undistorted crystal, DFT reached the same energy. Also relaxed: As2, 0.03 eV higher (its largest move is As's 0.21 Å and its highest filled level lies about 0.2 eV above the valence band).", "Our separate study of its charges, by VASP in the same functional, gave the neutral vacancy 1.25 eV against its element. So a lower form may have been missed here, though that study's supercell and single k-point may account for a few tenths of an eV.", "The remaining notes are on the crystal's structure and ground state.", "Learned potentials relaxed some other structures of this formula and put them higher, and DFT didn't calculate them, so one may still be lower.", "In r²SCAN+rVV10, a gap as narrow as this crystal's is often half the real one, or less."]}, "run_times": {"this_property": ["The learned potential PET-OMat, relaxations of a supercell with a vacancy (71 atoms, 2 defect positions): 34 s on 16 vCPUs (AMD EPYC).", "Our DFT code, r²SCAN+rVV10 relaxation in a fixed cell, 4 runs (2×2×2 k-mesh): from 33 s (72 atoms, 4 steps) to 68 s (71 atoms, 7 steps) on 16 vCPUs (AMD EPYC), summing to 3.1 min.", "Our DFT code, r²SCAN+rVV10 single point, 10 runs (71 atoms): from 25 s (2×2×2 k-mesh) to 2.5 min (2×2×2 k-mesh, spin-polarised) on 16 vCPUs (AMD EPYC), summing to 14 min.", "Our DFT code, r²SCAN+rVV10 single point, 2 runs (12 atoms): 14 s (48 k-points) and 33 s (216 k-points) on 4 vCPUs (AMD EPYC).", "Together these used 4.6 vCPU-hours.", "Its runs, timed or not, include those on the perfect crystal, but not any shared ones behind its element's energy."]}}